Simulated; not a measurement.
{"formula": "AgScS2", "space_group": "R3m", "property": "relaxed structure and formation energy", "method": {"name": "r²SCAN", "program": "dft", "known_error": "On compounds other than oxides and halides in our tests, it missed measured formation enthalpies by 0.06 eV per atom and volumes by 1.6% on average. Its competing phases and elements may have used any of our builds. Put on one zero, their energies agreed within 0.13 meV per atom in nine of ten, but about one magnetic run in fifty ended in another state."}, "notes": ["A learned potential took the relaxation's first steps, and DFT finished it. No distortion of lower symmetry was looked for, except any that an order of spins or orbitals brings, so the crystal may be unstable against one.", "The hull is built from a list of measured and predicted phases of these elements, in the same method. Most of those were relaxed by a learned potential and then loosely by DFT, which in a few left the potential's cell as it was.", "In our tests the cohesive energies of 22 transition metals missed by 0.4 eV per atom on average, and a compound carries its elements' errors in proportion.", "A label such as S1 counts that element's sites, in the structure's order.", "The formation energy is relative to fcc Ag, hcp Sc (ferromagnetic in r²SCAN, unlike the real metal; the moments lower that metal by about 40 meV per Sc atom) and orthorhombic S₈.", "r²SCAN puts Cu's and Ag's filled d levels too high, so such a compound's gap is typically 0.6 to 1.1 eV too narrow, and can close."], "caution": "Some of these results are doubtful; see the notes after them.", "structure": {"cell": {"a": 3.721, "c": 19.568}, "sites": [["Ag", "3a", 0, 0, 0], ["Sc", "3a", 0, 0, 0.1671], ["S", "3a", 0, 0, 0.574], ["S", "3a", 0, 0, 0.7599]], "relaxed_in": "r²SCAN", "before_relaxation": {"source": "a calculated one from the Alexandria database", "space_group": "R3m", "cell": {"a": 3.737, "c": 19.584}, "sites": [["Ag", "3a", 0, 0, 0], ["Sc", "3a", 0, 0, 0.1671], ["S", "3a", 0, 0, 0.5741], ["S", "3a", 0, 0, 0.76]]}}, "values": {"formation_energy_eV_per_atom": -1.389, "energy_above_hull_meV_per_atom": 39, "cohesive_energy_eV_per_atom": 4.59, "band_gap_eV": 1.73, "gap_is_direct": false, "least_direct_gap_eV": 2.3, "density_g_per_cm3": 4.61, "volume_Å3_per_atom": 19.56, "magnetic_order": "none", "dimensions_of_bonding": 3, "is_polar": true, "nearest_neighbours_Å": {"Sc–S": 2.59, "Ag–S": 2.81}, "neighbours": {"Ag": "6 S (3 at 2.81 and 3 at 2.82 Å) and 1 Sc at 3.27 Å [AgS₆ trigonal prism]", "Sc": "6 S at 2.59 Å and 1 Ag at 3.27 Å [ScS₆ octahedron]", "S1": "3 Sc at 2.59 Å and 3 Ag at 2.81 Å", "S2": "3 Sc at 2.59 Å and 3 Ag at 2.82 Å"}, "shortest_distances_of_other_pairs_Å": {"Ag–Ag": 3.72, "Sc–Sc": 3.72}, "lowest_mixture_of_other_formulas": [{"formula": "Sc2S3", "space_group": "Fddd", "share_of_atoms": 0.625, "formation_energy_eV_per_atom": -2.197, "structure_is_from": "the Materials Project"}, {"formula": "Ag2S", "space_group": "Cmcm", "share_of_atoms": 0.375, "formation_energy_eV_per_atom": -0.125, "structure_is_from": "the Materials Project"}], "energy_above_that_mixture_meV_per_atom": 31}, "notes_on_the_results": {"notes": ["In a separate calculation of its elastic constants at 0 K, a strain lowered the structure's energy, so it came out mechanically unstable. These values are for it undistorted.", "Through its 6 S, Ag shares a face with 1 Sc, edges with 6 Ag and 3 Sc, and corners with 9 Sc. Through its 6 S, Sc shares a face with 1 Ag, edges with 3 Ag and 6 Sc, and corners with 9 Ag.", "The crystal lies 39 meV per atom above another structure of this formula, one from Alexandria in space group C2. That structure has a formation energy of −1.428 eV per atom and 19.8 Å³ per atom, and is listed with 4 atoms in its primitive cell. On its own mesh of k-points, that structure's gap is 1.3 eV in r²SCAN.", "No moments survive from a start with parallel spins.", "The band gap is indirect, from a point near k = (0.14, 0.14, 0) to the zone-boundary point k = (0.5, 0, 0.5). The least direct gap lies at the zone-boundary point k = (0.5, 0, 0.5). Here k is in the reciprocal axes of the conventional cell."]}, "run_times": {"relaxation_and_ground_state": ["The learned potential PET-MAD, first guess at the structure, which DFT may not use (4 atoms): 14 s on 4 vCPUs (AMD EPYC).", "r²SCAN single point, 2 runs (4 atoms): 6 s (108 k-points, spin-polarised) and 7 s (500 k-points) on 4 vCPUs (AMD EPYC).", "r²SCAN relaxation (4 atoms, 108 k-points, 4 steps): 5 s on 4 vCPUs (AMD EPYC).", "r²SCAN single point with band energies, 3 runs (4 atoms, 108 k-points): from 5 s (bands at 19 k-points) to 8 s (bands at 100 k-points) on 4 vCPUs (AMD EPYC), summing to 19 s.", "Together these used 3.4 vCPU-minutes."]}}